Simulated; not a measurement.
{"formula": "Cd4TeSe3", "space_group": "R3m", "property": "Pockels effect", "method": {"name": "r²SCAN perturbation theory for χ⁽²⁾, the Raman tensors and the Born charges, and r²SCAN+rVV10 finite displacements for the vibrations at Γ, in a clamped cell at 0 K and at low optical frequency", "program": "The DFT code, with our own scripts for combining those by Veithen, Gonze and Ghosez's formula", "known_error": "The error of these figures isn't known, since our tests against measurement counted no such run."}, "notes": ["If spin–orbit coupling, which this response leaves out, makes the real gap narrower than r²SCAN's is without it, the electrons' response is probably larger, and if it closes or inverts the gap these values don't hold.", "The remaining notes are on the crystal's structure and ground state.", "The ground state's two gaps alone don't show whether spin–orbit coupling has inverted the bands.", "With spin–orbit coupling a gap in r²SCAN+rVV10 is usually too narrow, unless the bands are inverted, so it needn't be nearer the real one than the gap without."], "caution": "Some of these results are doubtful; see the notes after them.", "values": {"largest_r_pm_per_V": null, "largest_n3r_pm_per_V": null, "largest_n3r_over_the_permittivity_along_the_field_pm_per_V": null}, "structure": {"cell": {"a": 4.388, "c": 42.991}, "sites": [["Cd", "3a", 0, 0, 0], ["Cd", "3a", 0, 0, 0.2419], ["Cd", "3a", 0, 0, 0.4943], ["Cd", "3a", 0, 0, 0.747], ["Te", "3a", 0, 0, 0.3074], ["Se", "3a", 0, 0, 0.0612], ["Se", "3a", 0, 0, 0.5559], ["Se", "3a", 0, 0, 0.8085]], "relaxed_in": "r²SCAN+rVV10", "starting_structure": "a calculated one from the Alexandria database"}, "ground_state": {"method": "r²SCAN+rVV10", "program": "dft", "energy_above_hull_meV_per_atom": 14, "magnetic_order": "none"}, "notes_on_the_results": {"notes": ["This run failed a check, so its figures are only in these notes, as calculated, and aren't given as values. In r²SCAN+rVV10 the least direct gap is only 0.48 eV, under our limit of 0.7 eV, below which a response of third order depends strongly on the gap, and may not be converged.", "The electrons' response keeps r²SCAN's own gap, which is about 0.5 eV on its k-mesh, though a mesh can miss the band edges. The cell is clamped, as above its acoustic resonances, so the part that a piezoelectric strain adds is left out.", "r in pm/V, with its electrons' and its ions' parts in brackets, and x along a and z along c: r₃₃ = −5.55 (−5.14, −0.41), r₂₂ = −3.42 (−2.96, −0.46), r₁₃ = +1.43 (+0.90, +0.53), r₅₁ = +1.22 (+0.91, +0.31), and symmetry gives the rest.", "The largest coefficient for any polarisation of the light and direction of the field is 5.55 pm/V, for light polarised along c and a field along c. The clamped permittivity along that field is 10.2.", "Of that coefficient, taken as positive, the electrons give +5.14 pm/V and the ions +0.41. The ions' largest parts come from the vibrations at 175 cm⁻¹ (+0.41 pm/V, with its kinetic energy 58% on Se and 33% on Cd) and 154 cm⁻¹ (+0.08 pm/V, with 47% on Te, 42% on Cd and 11% on Se).", "The electrons' refractive index n at low frequency is 2.642 for light polarised across c and 2.624 along it. A field E changes the refractive index n by −n³rE/2.", "The product n³r reaches 100 pm/V, for about the same light and field as r.", "The ratio of n³r to the clamped permittivity along the field reaches 9.87 pm/V, for about the same light and field as r.", "The remaining notes are on the crystal's structure and ground state.", "Another structure of this formula, one from the Materials Project in space group Pmm2, lies 6 meV per atom below the crystal.", "In r²SCAN+rVV10, a gap as narrow as this crystal's is often half the real one, or less."]}, "run_times": {"this_property": ["r²SCAN DFPT Raman tensors and χ⁽²⁾ with their ground state (8 atoms, 49 k-points, 392-point k-mesh for the density and further k-points of its own for the field's response): 7.6 min on 16 vCPUs (AMD EPYC).", "r²SCAN+rVV10 finite-difference Γ-point phonons with their ground state (8 atoms, 196 k-points): 91 s on 16 vCPUs (AMD EPYC).", "r²SCAN DFPT permittivity and Born charges with their ground state (8 atoms, 196 k-points, further k-points of its own for the field's response): 56 s on 16 vCPUs (AMD EPYC).", "Together these used 2.7 vCPU-hours."]}}